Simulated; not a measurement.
{"formula": "Ti2PdPt", "space_group": "Cmmm", "property": "magnetic moments under pressure", "method": {"name": "r²SCAN, from cells of slightly less and more volume with the shape and atoms relaxed, at 0 K", "program": "dft", "known_error": "In our tests of r²SCAN on three strongly magnetic metals, the net moment's fall with pressure was within 12% of the measured one in two of them, but three times too small in YFe₂, and in 29 crystals whose d ln m/d ln V was 1 or more, another meta-GGA found no magnetic order in half, and typically differed by a factor of two in the rest."}, "notes": ["The values leave out spin–orbit coupling.", "The remaining notes are on the crystal's structure and ground state.", "r²SCAN can give a metal moments that are too large, or that the real one lacks, and can choose the wrong order."], "values": {"log_moment_slope_with_log_volume": 0.89, "hydrostatic_bulk_modulus_GPa": 187}, "structure": {"cell": {"a": 5.658, "b": 7.695, "c": 2.829}, "sites": [["Ti", "4e", 0.25, 0.25, 0], ["Pd", "2c", 0.5, 0, 0.5], ["Pt", "2d", 0, 0, 0.5]], "relaxed_in": "r²SCAN", "starting_structure": "a calculated one from the Alexandria database"}, "ground_state": {"method": "r²SCAN", "program": "dft", "energy_above_hull_meV_per_atom": 24, "magnetic_order": "antiferromagnetic"}, "notes_on_the_results": {"notes": ["With 2% less and more volume (steps of 0.02 in ln V), and the shape and atoms relaxed, in the same magnetic order, the pressure changes by +3.91 and −3.56 GPa, which is a bulk modulus of 187 GPa. Each 1% of volume changes a by 0.37%, b by 0.26% and c by 0.37%.", "The integral of the spin density's size, which is 0.40 μB per atom, changes by −1.69% when squeezed and by +1.86% when stretched, so d ln m/d ln V is 0.89."]}, "run_times": {"this_property": ["r²SCAN relaxation in a fixed cell, 8 runs (8 atoms, 720 k-points, spin-polarised, 1 step): 21 to 37 s each on 16 vCPUs (Intel Xeon), summing to 4.0 min."]}}